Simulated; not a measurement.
{"formula": "LiAgZnF4", "space_group": "Imma", "property": "band gap", "method": {"name": "HSE06, without phonons or spin–orbit coupling, but for the values that name the coupling", "program": "dft", "known_error": "In our tests on 80 compounds of Cu or Ag, HSE06 missed the measured gap by 0.35 eV on average, and was usually too narrow."}, "notes": ["Coordinates of k are in the reciprocal axes of the conventional cell."], "structure": {"cell": {"a": 5.768, "b": 6.457, "c": 9.506}, "sites": [["Li", "4c", 0.25, 0.25, 0.25], ["Ag", "4e", 0, 0.25, 0.674], ["Zn", "4a", 0, 0, 0], ["F", "8h", 0, 0.0499, 0.2087], ["F", "8i", 0.2246, 0.25, 0.0045]], "relaxed_in": "r²SCAN", "starting_structure": "a calculated one from the Alexandria database"}, "values": {"band_gap_eV": 3.79, "gap_type": "indirect", "valence_top_at": "zone-boundary point k = (0.5, 0, 0.5)", "conduction_bottom_at": "Γ", "least_direct_gap_eV": 3.87, "least_direct_gap_at": "Γ", "band_gap_with_spin_orbit_eV": 3.72}, "ground_state": {"method": "r²SCAN", "program": "dft", "energy_above_hull_meV_per_atom": 63, "band_gap_eV": 2.29, "magnetic_order": "none"}, "notes_on_the_results": {"notes": ["The gap with spin–orbit coupling is HSE06's, less the 0.07 eV that the coupling takes from the gap in r²SCAN on this structure."]}, "run_times": {"this_property": ["HSE06 single point with band energies (14 atoms, 48 k-points, bands at 4 k-points): 24 s on 16 vCPUs (Intel Xeon).", "r²SCAN+SOC single point with band energies (14 atoms, 48 k-points, with a search for the band edges over many further k-points): 13 s on 16 vCPUs (Intel Xeon).", "Together these used 9.9 vCPU-minutes.", "Of these, the runs added for a study of the band edges with spin–orbit coupling (methods run: r²SCAN+SOC) used 3.5 vCPU-minutes.", "A calculation may also rest on runs that weren't added for it."]}}